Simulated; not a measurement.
{"formula": "Pd3P2S8", "space_group": "P-3m1", "property": "point defect", "of": {"defect": "Se on S's site", "site": ["S", "6i", 0.1794, 0.8206, 0.1872]}, "method": {"name": "HSE06 supercell at one k-point, with the atoms held where r²SCAN+rVV10 left them after a search in PBEsol, and corrected for its size", "program": "VASP 6.6.1, with our DFT code for the band gap and the permittivities, and pydefect 0.10.1 for the correction", "known_error": "This sort of defect wasn't checked systematically, but donors' levels deeper than 0.1 eV were 0.3 eV from measured ones on average, and anion vacancies' 0.5 eV."}, "notes": ["Charges from +2 to −2 were calculated, in a supercell of 52 atoms whose images lie 10.0 Å apart. There, at one mean-value k-point, away from Γ, VASP relaxed 13 defect structures with PBEsol, and then, with r²SCAN+rVV10, the best at each charge that the defect held. A relaxation stops, often at its first step in the second functional, once it is predicted to gain under 4 meV more in the first or 8 meV in the second, and that gain is counted. One that runs out of steps may have up to 50 meV left. The size correction (after Kumagai and Oba) uses a static permittivity of 6.9 to 8.1 by axis. Of two sites it is on the one that is lowest at a charge of 0, by 0.12 eV in PBEsol. Its other charges were started only there, and on another site its levels may differ.", "VASP then ran HSE06 on one of the defect's structures and on the perfect cell, with the atoms held. Those are the states that were stable in r²SCAN or might become so, and the hybrid hasn't tested any other charge. The valence-band top is the perfect cell's highest level, moved by r²SCAN's step from its k-point to the true top, and the gap of 2.6 eV is HSE06's by our DFT code.", "An electron that might trap itself beside it wasn't sought. Only the nearest neighbours are listed, so longer bonds may be left out.", "In such a compound of Pd, HSE06's gap may be too wide as well as too narrow, and the levels' depths err with it.", "The remaining notes are on the crystal's structure and ground state.", "The gap in r²SCAN+rVV10 is typically 20 to 30% too narrow, by our tests."], "structure": {"cell": {"a": 6.882, "c": 7.242}, "sites": [["Pd", "3e", 0.5, 0, 0], ["P", "2d", "1/3", "2/3", 0.3333], ["S", "2d", "1/3", "2/3", 0.5972], ["S", "6i", 0.1794, 0.8206, 0.1872]], "relaxed_in": "r²SCAN+rVV10", "starting_structure": "a measured one from the Crystallography Open Database"}, "values": {"host_band_gap_eV": 2.6, "stable_charges": [0], "transition_levels": []}, "ground_state": {"method": "r²SCAN+rVV10", "program": "our DFT code", "energy_above_hull_meV_per_atom": 0, "magnetic_order": "none"}, "notes_on_the_results": {"notes": ["The defect is neutral at every Fermi level, with no level found in the gap. No positive state was found to be stable in the gap. No negative state was found to be stable in the gap.", "Counting from the valence-band top, the study from r²SCAN+rVV10's energies, in the same gap, has no level in the gap.", "At a charge of 0, it has 1 P at 2.27 Å and 2 Pd at 2.45 Å, where S had 1 P at 2.12 Å and 2 Pd at 2.35 Å."]}, "run_times": {"this_property": ["Our DFT code, r²SCAN single point, 2 runs (13 atoms): 10 s (48 k-points) and 12 s (144 k-points) on 4 vCPUs (AMD EPYC).", "Our DFT code, r²SCAN single point with band energies, 3 runs (13 atoms): from 9 s (48 k-points, bands at 19 k-points) to 13 s (48 k-points, bands at 40 k-points) on 4 vCPUs (AMD EPYC), summing to 33 s.", "Our DFT code, HSE06 single point (13 atoms, 48 k-points): 34 s on 16 vCPUs (AMD EPYC).", "Our DFT code, r²SCAN DFPT Γ-point phonons, permittivity and Born charges with their ground state (13 atoms, 4×4×4 k-mesh, further k-points of its own for the field's response): 40 s on 16 vCPUs (AMD EPYC).", "pydefect, finite-size charge corrections, 11 runs: 2 s each on 4 vCPUs (Intel Xeon), summing to 22 s.", "Its runs, timed or not, include those on the perfect crystal, and the semilocal search for the defect's structures."]}}